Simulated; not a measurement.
{"formula": "CdGeAs2", "space_group": "I-42d", "property": "point defect", "of": {"defect": "Al on Ge's site"}, "method": {"name": "HSE06 supercell at one k-point, with the atoms held where r²SCAN+rVV10 left them after a search in PBEsol, and corrected for its size", "program": "VASP 6.6.1, with our DFT code for the band gap and the permittivities, and pydefect 0.10.1 for the correction", "known_error": "Only two deep acceptors' levels were checked, which were 0.06 and 0.13 eV deeper than measured."}, "notes": ["Charges from +1 to −1 were calculated, in a supercell of 48 atoms whose images lie 11.0 Å apart. There, at one mean-value k-point, away from Γ, VASP relaxed seven defect structures with PBEsol, and then, with r²SCAN+rVV10, the best at each charge that the defect held. A relaxation stops, often at its first step in the second functional, once it is predicted to gain under 4 meV more in the first or 8 meV in the second, and that gain is counted. One that runs out of steps may have up to 50 meV left. The size correction (after Kumagai and Oba) uses a static permittivity of 15.2 to 15.7 by axis, from our DFT code's perturbation theory with r²SCAN. That functional gives this crystal a direct gap of only 0.18 eV, so the permittivity is a rough one, from a coarse k-mesh that avoids the points of high symmetry.", "Only the nearest neighbours are listed, so longer bonds may be left out.", "A shallow level's depth isn't the hybrid's own, since the model takes its mass and permittivity from the study in r²SCAN."], "caution": "Some of these results are doubtful; see the notes after them.", "values": {"host_band_gap_eV": 0.52, "stable_charges": [0, -1], "transition_levels": [{"charges": "0/-1", "above_valence_band_eV": 0.01, "below_conduction_band_eV": 0.51, "kind": "shallow acceptor"}]}, "structure": {"cell": {"a": 5.957, "c": 11.236}, "sites": [["Cd", "4a", 0, 0, 0], ["Ge", "4b", 0, 0, 0.5], ["As", "8d", 0.2784, 0.25, 0.125]], "relaxed_in": "r²SCAN+rVV10", "starting_structure": "a calculated one from the Materials Project"}, "ground_state": {"method": "r²SCAN+rVV10", "program": "our DFT code", "energy_above_hull_meV_per_atom": 0, "magnetic_order": "none"}, "notes_on_the_results": {"notes": ["VASP then ran HSE06 on two of the defect's structures and on the perfect cell, with the atoms held. Those are the states that were stable in r²SCAN or might become so, and the hybrid hasn't tested any other charge. The valence-band top is the perfect cell's highest level, moved by r²SCAN's step from its k-point to the true top, and the gap of 0.5 eV is HSE06's by our DFT code.", "As the Fermi level rises through the gap, the defect's charge goes from 0 to −1. (0/−1) is shallow: no deeper state of its hole was found, and a hydrogen-like model with a calculated band mass of 0.23 free-electron masses binds it by roughly 0.013 eV. No positive state was found to be stable in the gap.", "Counting from the valence-band top, the study from r²SCAN+rVV10's energies, in the same gap, has (0/−1) shallow, about 0.013 eV from the valence-band top by a hydrogen-like model.", "At a charge of −1, it has 4 As at 2.42 Å, where Ge had 4 As at 2.44 Å.", "In HSE06 some of the charge is in a band at a charge of 0, so that state is left out.", "These further numbers aren't settled. A state at a charge of 0 isn't counted, since some of the charge is in a band. If it is counted, then by HSE06's own states, at 0 and −1, (0/−1) lies 0.12 eV inside the valence band. The energy of so spread a hole depends on the cell. At its one k-point, the perfect crystal's highest filled level lies 0.42 eV below the valence-band top, and the hole gains up to 0.11 eV by exchange with itself.", "The remaining notes are on the crystal's structure and ground state.", "In r²SCAN+rVV10, a gap as narrow as this crystal's is often half the real one, or less."]}, "run_times": {"this_property": ["Our DFT code, r²SCAN single point, 2 runs (8 atoms): 5 s (75 k-points) and 8 s (200 k-points) on 4 vCPUs (AMD EPYC).", "Our DFT code, r²SCAN single point with band energies, 4 runs (8 atoms): from 6 s (147 k-points, bands at 3 k-points) to 13 s (5×5×5 k-mesh, bands at 4 k-points) on 4 vCPUs (AMD EPYC), summing to 39 s.", "Our DFT code, HSE06 single point (8 atoms, 75 k-points): 23 s on 16 vCPUs (AMD EPYC).", "Our DFT code, HSE06 single point with band energies (8 atoms, 75 k-points, bands at 3 k-points): 57 s on 16 vCPUs (AMD EPYC).", "Our DFT code, r²SCAN DFPT permittivity and Born charges with their ground state (8 atoms, 75 k-points): 13 min on 4 vCPUs (AMD EPYC).", "Our DFT code, r²SCAN DFPT Γ-point phonons with their ground state (8 atoms, 75 k-points): 9.9 min on 16 vCPUs (AMD EPYC).", "pydefect, finite-size charge corrections, 7 runs: 2 to 3 s each on 4 vCPUs, summing to 15 s.", "Its runs, timed or not, include those on the perfect crystal, and the semilocal search for the defect's structures."]}}